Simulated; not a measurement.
{"formula": "Y4Rh3Zn", "space_group": "Pmmm", "property": "surface energy and work function", "of": {"face": "(0 1 1)", "terminations": ["Rh (out of YRh), with YZn at 1.08 Å beneath it as cut", "Y (out of YRh), with YRh at 1.06 Å and YRh at 2.14 Å beneath it as cut"]}, "method": {"name": "r²SCAN on a slab", "program": "dft", "known_error": "In our r²SCAN tests, work functions were 0.2 eV too low on average and up to 0.7 (37 faces of 16 crystals), and five elements' mean surface energies within 21% of measurement; compounds' are untested."}, "notes": ["The surface stress is rough: in our test on one face of a metal, it went from 0.8 to 1.9 N/m with the mesh and the thickness.", "The cut shares one plane's atoms unevenly between the two sides, and a face that ends in a whole plane can have very different values.", "The cut breaks 21.3 Y–Rh (2.99 to 3.00 Å), 10.6 Y–Y (3.40 to 3.50 Å), 10.6 Y–Zn (2.99 to 3.04 Å), 5.3 Rh–Rh (3.44 Å) and 5.3 Rh–Zn (3.46 Å) bonds per nm², for the two new faces together.", "The slab's two sides differ, so its energy and stress are their means, and any pair of numbers is in the order of the terminations.", "The slab is bare and stoichiometric. A learned potential (PET-OMat) chose its cut and starting positions, from which r²SCAN relaxed it, with its middle held. A reconstruction may have been missed, and no other thickness was tried."], "caution": "Some of these results are doubtful; see the notes after them.", "values": {"mean_surface_energy_J_per_m2": 1.48, "work_function_eV": [3.6, 3.05], "mean_tensile_surface_stress_averaged_over_directions_N_per_m": 0.5, "outer_atoms_move_out_from_slab_middle_A": [{"Rh": -0.47}, {"Y": -0.07}]}, "structure": {"cell": {"a": 3.454, "b": 4.879, "c": 9.734}, "sites": [["Y", "1a", 0, 0, 0], ["Y", "1c", 0, 0, 0.5], ["Y", "2r", 0, 0.5, 0.2427], ["Rh", "1f", 0.5, 0.5, 0], ["Rh", "2s", 0.5, 0, 0.2486], ["Zn", "1h", 0.5, 0.5, 0.5]], "relaxed_in": "r²SCAN", "starting_structure": "a guess, made by putting other elements into another crystal's structure, and relaxing or resizing it with learned potentials", "slab": {"atoms": 24, "thickness_A": 13.1, "surface_cell": {"a": 3.45, "b": 10.89, "gamma": 90.0}}}, "ground_state": {"method": "r²SCAN", "program": "dft", "energy_above_hull_meV_per_atom": 18, "magnetic_order": "none"}, "notes_on_the_results": {"notes": ["Relaxing forms new Rh–Zn bonds of 2.42 Å in place of severed ones.", "It moves Zn atoms by up to 1.7 Å, so the values are of a face that has rearranged, and may no longer end as it was cut.", "Another cut of this face gives 1.43 J/m², as the mean of its two sides.", "Another cut of this face gives 1.44 J/m²."]}, "run_times": {"this_property": ["The learned potential PET-OMat, first guess at the structure, which DFT may not use (8 atoms): 10 s on 4 vCPUs (AMD EPYC).", "The learned potential PET-OMat, screening and relaxations of candidate slabs, 3 runs (at most 112 atoms): from 27 s (1 face) to 3.1 min (12 faces) on 16 vCPUs, summing to 4.4 min.", "r²SCAN relaxation in a fixed cell, 6 runs (cell with vacuum): from 18 s (16 atoms, 88 k-points, 4 steps) to 3.7 min (48 atoms, 24 k-points, 5 steps) on 16 vCPUs, summing to 9.2 min.", "r²SCAN single point, 10 runs: from 13 s (8 atoms, 1,344 k-points) to 3.9 min (48 atoms, 40 k-points, cell with vacuum) on 16 vCPUs, summing to 8.9 min.", "Together these used 6.0 vCPU-hours.", "These runs were for 6 cuts of its faces together."]}}